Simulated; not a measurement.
{"formula": "PbS2", "space_group": "I4/mcm", "property": "refractive index and optical absorption", "method": {"name": "r²SCAN by independent particles, moved to HSE06's gap, without excitons, local fields, phonons or spin–orbit coupling", "program": "dft", "known_error": "In our tests on 54 crystals with direct gaps over 1.2 eV, it missed the refractive index measured below the gap by 3% on average, while Abbe numbers were about a quarter too high, and absorption near the edge was often only half the measured."}, "notes": ["Local fields, which are strong in a molecule or a molecular ion, would lower the index most along its bonds, and can halve the birefringence. If p, d or f levels of Pb form a band edge, spin–orbit coupling mixes them, which can shrink the spread between polarisations.", "The onsets share the error of HSE06's gap. In our tests on 56 compounds of Tl, Pb or Bi, HSE06 without spin–orbit coupling missed the measured gap by 0.5 eV on average, and was usually too wide.", "Coordinates of k are in the reciprocal axes of the conventional cell.", "The remaining notes are on the crystal's structure and ground state.", "Without spin–orbit coupling, the gap in r²SCAN of a compound of Pb, Bi or Po can be far wider than the real one, as it is in PbTe and Bi₂Te₃.", "With spin–orbit coupling a gap in r²SCAN is usually too narrow, so it needn't be nearer the real one than the gap without."], "caution": "Some of these results are doubtful; see the notes after them.", "structure": {"cell": {"a": 6.153, "c": 7.552}, "sites": [["Pb", "4a", 0, 0, 0.25], ["S", "8h", 0.1194, 0.6194, 0]], "relaxed_in": "r²SCAN", "starting_structure": "a calculated one from the Materials Project"}, "values": {"refractive_index_at_long_wavelengths": 3.3, "electronic_permittivity": 10.9, "refractive_index_at_589_nm": 3.71, "refractive_index_at_589_nm_by_polarisation": {"across c": 3.83, "along c": 3.5}, "birefringence_at_long_wavelengths": 0.168, "birefringence_at_589_nm": 0.324, "abbe_number": null, "onset_of_direct_absorption_at_1_per_μm_eV": 1.38, "onset_above_band_gap_eV": 0.85, "onset_of_direct_absorption_at_10_per_μm_eV": 1.85, "direct_absorption_at_589_nm_per_μm": 14, "efficiency_of_an_ideal_solar_cell_0.5_μm_thick_by_direct_absorption_percent": 7.7}, "ground_state": {"method": "r²SCAN", "program": "dft", "energy_above_hull_meV_per_atom": 45, "magnetic_order": "none"}, "notes_on_the_results": {"notes": ["Every transition is moved up by 0.34 eV, which makes the least direct gap 1.37 eV, as in HSE06. The band gap in HSE06 is 0.53 eV, and without phonons nothing is absorbed between the two.", "The transition across r²SCAN's least direct gap, at a point near k = (0.81, 0.19, 0), is allowed: its Kane energy 2|p|²/m is 1.79 eV, as a mean over polarisations (2.7 across c and 0.00 along c).", "Some polarisation reaches 1 per μm at 1.37 eV, and at 1.52 eV all of them do, a spread of 0.15 eV. By axis, it is first reached at 1.37 eV across c and 1.52 eV along c.", "Up to 8 eV, the mean ε₂, smoothed, has peaks of 14 at 4.0 eV and 15 at 5.2 eV.", "Light of 589 nm lies above the direct gap, so the index there is the real part of a complex one, which we haven't tested and which can change fast with the wavelength. The mean index rises by 0.1060 from 656 to 486 nm, for an Abbe number of 25.6, which doesn't count, since the crystal absorbs at or near those wavelengths.", "Sunlight (AM1.5G) offers 65.9 mA/cm² above the band gap of 0.53 eV, of which a film 500 nm thick on a mirror, with no reflection at its front, absorbs 33.3 by direct transitions. With only the radiative loss of a perfect absorber with that gap, a film's efficiency would be 7.7%. With so indirect a gap a real film also absorbs with a phonon's help, as silicon does, and could be far more efficient.", "Spin–orbit coupling, which is left out, narrows the least direct gap by 0.25 eV, and may move the onsets by as much. A solar cell's efficiency could be far from this one."]}, "run_times": {"this_property": ["HSE06 single point with band energies (6 atoms, 5×5×5 k-mesh, bands at 4 k-points): 10 s on 16 vCPUs (AMD EPYC).", "r²SCAN single point with independent-particle optics, 2 runs (6 atoms, 6×6×6 k-mesh): 5 s (1 k-point for the optics, 10 empty bands) and 39 s (27 empty bands) on 4 vCPUs (AMD EPYC).", "Together these used 5.6 vCPU-minutes."]}}